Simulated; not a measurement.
{"material": "amorphous Al₈₅Nb₁₅ oxide", "family": "optical oxide films and glasses", "design": {"base": "Al", "second": "Nb", "second_percent": 15, "third": null, "third_percent": 0, "fourth": null, "fourth_percent": 0}, "nominal_atomic_percent": {"Al": 32.08, "Nb": 5.66, "O": 62.26}, "method": "One cell of this glass, which learned potentials quenched from the melt and DFT then relaxed. One cell's values scatter about the glass's. Springs kept the hot anions from pairing. So fast a quench leaves more disorder than a real glass has, and the composition may really crystallise or unmix. VASP then calculated the cells in r²SCAN+rVV10 at one k-point, without spin. A cell counts as relaxed if no force is over 0.15 eV/Å. A learned potential proposes how the ions follow a strain or a field, and directions in which it slides are pinned. That can leave one cell's modulus a fifth too high. The moduli are Voigt's averages, an upper bound. Neighbours are counted within 1.32 times the cation's usual distance to its three nearest anions, and their means are over the cations. The mean bond length averages each kind of bond's median. The formation energy is from the elements' crystals and molecules, whose runs had their own cutoff and k-meshes, with no correction. The electrons' responses are plain r²SCAN's. The spectrum is of independent electrons on a finer mesh, with the empty bands raised by HSE06's shift. Tauc's line is fitted where α is 30,000 to 200,000 per cm, and no gap is given where it ends well below the cells' lowest transitions. The index is at 633 nm, from ε∞ in a finite field, with that spectrum's dispersion.", "check_against_measurements": {"summary": "Against measurements on dense films and bulk glasses of oxides and oxynitrides, this method's mean error, and its root-mean-square error in a change, were: density 1% low and 5% (45 cases); Young's modulus 18% low and 21% (29 cases); index 1% high and 3% (34 cases); dielectric constant κ 3% low and 37% (76 cases); Tauc gap 13% low and 23% (31 cases, and 1 with no value). Over amorphous materials of all sorts, they were 1% high and 2% for 50 bond lengths, and 1% high and 13% for 53 coordination numbers. No formation energy or thermal conductivity was compared.", "properties": {"density": {"bar": "met", "least_change_taken_as_resolved": "12%"}, "Young's modulus": {"bar": "missed, with an error in a change of 21% (23% among films), against a bar of 11% and 64% for predicting no change", "least_change_taken_as_resolved": "26%"}, "refractive index": {"bar": "missed, with an error in a change of 4.1% among films, against a bar of 3.5% and 19% for predicting no change", "least_change_taken_as_resolved": "7%"}, "dielectric constant κ": {"bar": "missed, with an error in a change of 37% (45% among films), against a bar of 15% and 90% for predicting no change", "least_change_taken_as_resolved": "57%"}, "Tauc gap": {"bar": "missed, with an error in a change of 23%, against a bar of 9% and 39% for predicting no change", "least_change_taken_as_resolved": "26%"}, "mean bond length": {"bar": "missed, with an error in a change of 2.7% among films, against a bar of 2% and 22% for predicting no change", "least_change_taken_as_resolved": "4%"}, "mean coordination number": {"bar": "missed, with an error in a change of 13% (15% among films), against a bar of 10% and 69% for predicting no change", "least_change_taken_as_resolved": "17%"}}}, "atoms_in_the_cell": {"Al": 32, "Nb": 6, "O": 63}, "density_g_per_cm3": 3.671, "youngs_modulus_gpa": 170.833, "mean_coordination": 5.026, "mean_bond_length_angstrom": 1.866, "formation_energy_ev_per_atom": -3.153, "static_dielectric_constant": 10.056, "refractive_index": 1.816, "tauc_gap_ev": 4.534, "bulk_modulus_gpa": 121.576, "shear_modulus_gpa": 67.48, "electronic_dielectric_constant": 3.214, "hse06_gap_between_levels_at_gamma_ev": 4.642, "failures": [], "structure_from_the_learned_potential": {"cubic_cell_side_angstrom": 10.332, "positions_angstrom": {"Al": [[4.822, 5.24, 9.36], [2.824, 6.112, 1.104], [6.548, 8.312, 7.954], [2.339, 3.58, 9.298], [8.17, 1.152, 3.68], [2.555, 1.644, 3.578], [3.427, 9.629, 4.42], [5.199, 1.584, 2.533], [5.094, 3.234, 7.654], [6.352, 3.709, 1.147], [5.494, 10.286, 10.05], [2.816, 1.013, 0.441], [7.792, 6.305, 5.957], [0.214, 9.9, 4.211], [5.999, 4.72, 3.793], [10.318, 7.15, 10.279], [5.086, 5.676, 6.321], [0.358, 2.71, 4.794], [7.838, 1.516, 0.747], [2.919, 8.472, 10.084], [0.168, 10.291, 10.139], [5.436, 7.275, 0.696], [7.898, 8.468, 0.394], [2.488, 3.328, 6.363], [3.968, 0.091, 7.824], [3.873, 7.036, 3.59], [8.89, 3.969, 2.766], [8.148, 6.671, 2.615], [9.211, 4.165, 9.978], [5.565, 1.053, 5.54], [0.363, 1.993, 7.897], [1.219, 3.409, 1.422]], "Nb": [[0.272, 5.508, 7.433], [9.756, 8.891, 7.496], [0.829, 6.706, 3.973], [2.43, 7.985, 6.726], [8.072, 3.162, 6.222], [6.708, 8.957, 3.922]], "O": [[7.368, 5.002, 2.565], [9.653, 2.118, 6.469], [7.606, 7.173, 4.29], [4.332, 1.065, 4.216], [1.842, 5.02, 8.275], [2.084, 2.435, 7.856], [1.127, 6.557, 5.876], [7.073, 1.888, 5.018], [6.826, 7.864, 1.911], [10.124, 3.417, 8.719], [4.287, 6.679, 1.946], [6.367, 7.092, 6.676], [9.508, 0.996, 0.687], [7.74, 3.302, 0.028], [6.878, 2.783, 7.534], [0.92, 4.143, 6.005], [4.735, 8.662, 3.638], [3.476, 1.482, 1.987], [8.003, 9.294, 7.567], [2.86, 9.013, 8.386], [4.532, 8.955, 0.501], [4.832, 5.877, 4.474], [3.426, 9.684, 6.202], [6.51, 0.368, 2.959], [9.953, 1.211, 4.071], [9.129, 3.547, 4.442], [6.728, 7.64, 9.632], [5.663, 5.009, 7.879], [0.877, 7.511, 8.069], [5.487, 9.632, 8.33], [6.205, 9.73, 5.515], [1.65, 2.277, 0.102], [1.376, 2.948, 3.072], [4.115, 3.603, 9.16], [1.658, 7.319, 0.483], [7.226, 10.145, 0.208], [4.095, 4.009, 6.287], [8.769, 4.897, 6.805], [5.433, 3.388, 2.796], [2.219, 6.041, 2.926], [1.82, 9.898, 0.34], [4.71, 1.547, 6.995], [0.437, 9.373, 5.965], [1.952, 10.297, 3.698], [9.937, 4.106, 1.291], [0.181, 0.333, 8.399], [3.721, 6.782, 6.88], [9.691, 5.789, 9.332], [2.655, 7.908, 4.63], [0.264, 8.3, 3.386], [2.297, 4.544, 0.597], [5.815, 5.24, 0.453], [9.168, 7.202, 6.719], [9.662, 5.762, 3.332], [9.046, 7.226, 1.192], [9.594, 8.732, 9.738], [3.997, 0.85, 9.51], [8.062, 2.378, 2.387], [8.509, 9.679, 3.915], [5.932, 1.838, 0.858], [3.908, 6.681, 9.873], [6.801, 4.741, 5.386], [2.038, 2.087, 5.228]]}}, "structure_relaxed_by_dft": {"cubic_cell_side_angstrom": 10.318, "positions_angstrom": {"Al": [[4.837, 5.246, 9.346], [2.826, 6.101, 1.105], [6.542, 8.312, 7.941], [2.355, 3.583, 9.281], [8.152, 1.137, 3.668], [2.541, 1.642, 3.562], [3.419, 9.616, 4.409], [5.184, 1.565, 2.535], [5.097, 3.235, 7.638], [6.338, 3.686, 1.148], [5.492, 10.311, 10.05], [2.804, 1.02, 0.432], [7.779, 6.288, 5.959], [0.213, 9.876, 4.212], [5.995, 4.707, 3.788], [10.317, 7.145, 10.246], [5.074, 5.681, 6.319], [0.354, 2.699, 4.786], [7.834, 1.503, 0.749], [2.93, 8.463, 10.078], [0.172, 10.281, 10.137], [5.438, 7.282, 0.696], [7.898, 8.459, 0.395], [2.486, 3.333, 6.337], [3.968, 0.097, 7.813], [3.862, 7.025, 3.584], [8.88, 3.961, 2.759], [8.154, 6.655, 2.609], [9.169, 4.164, 9.945], [5.557, 1.045, 5.532], [0.365, 1.997, 7.888], [1.2, 3.405, 1.407]], "Nb": [[0.259, 5.499, 7.422], [9.745, 8.885, 7.5], [0.832, 6.68, 3.98], [2.425, 7.985, 6.728], [8.073, 3.142, 6.216], [6.693, 8.923, 3.923]], "O": [[7.359, 4.99, 2.563], [9.662, 2.099, 6.443], [7.615, 7.149, 4.287], [4.325, 1.056, 4.204], [1.814, 5.02, 8.298], [2.076, 2.457, 7.836], [1.122, 6.561, 5.885], [7.067, 1.873, 5.014], [6.827, 7.845, 1.911], [10.052, 3.416, 8.668], [4.282, 6.686, 1.939], [6.351, 7.097, 6.658], [9.504, 0.982, 0.73], [7.714, 3.278, 0.023], [6.872, 2.774, 7.529], [0.922, 4.153, 5.975], [4.722, 8.659, 3.618], [3.463, 1.485, 1.978], [7.992, 9.305, 7.545], [2.862, 9.004, 8.378], [4.54, 8.961, 0.509], [4.837, 5.877, 4.469], [3.42, 9.675, 6.193], [6.504, 0.357, 2.959], [9.931, 1.2, 4.067], [9.108, 3.534, 4.436], [6.727, 7.629, 9.619], [5.679, 5.011, 7.867], [0.866, 7.507, 8.085], [5.488, 9.635, 8.327], [6.181, 9.708, 5.51], [1.633, 2.279, 0.081], [1.349, 2.935, 3.056], [4.122, 3.613, 9.144], [1.665, 7.309, 0.483], [7.229, 10.13, 0.204], [4.09, 4.02, 6.281], [8.752, 4.891, 6.791], [5.43, 3.367, 2.795], [2.221, 6.021, 2.922], [1.822, 9.882, 0.341], [4.702, 1.555, 6.977], [0.454, 9.353, 5.967], [1.945, 10.28, 3.687], [9.905, 4.098, 1.267], [0.196, 0.34, 8.402], [3.708, 6.766, 6.883], [9.652, 5.789, 9.317], [2.654, 7.898, 4.628], [0.267, 8.275, 3.393], [2.301, 4.531, 0.602], [5.805, 5.225, 0.466], [9.139, 7.192, 6.735], [9.658, 5.73, 3.328], [9.053, 7.223, 1.191], [9.576, 8.728, 9.719], [3.982, 0.861, 9.489], [8.035, 2.378, 2.384], [8.492, 9.65, 3.912], [5.91, 1.804, 0.85], [3.918, 6.687, 9.853], [6.794, 4.719, 5.382], [2.042, 2.086, 5.211]]}}, "run_times": ["melt and quench on the learned potential PET-MAD-S 1.6 (with VASP's single points, to correct its pressure), 6 runs (100 to 101 atoms): 5,483 to 7,530 s each on 4 vCPUs (AMD EPYC).", "r²SCAN+rVV10 relaxation in VASP, 6 runs (100 to 101 atoms): 255 to 521 s each on 16 vCPUs (AMD EPYC, Intel Xeon).", "r²SCAN response to a field in VASP, 4 runs (100 to 101 atoms): 921 to 1,484 s each on 16 vCPUs (AMD EPYC).", "r²SCAN+rVV10 force constants in VASP, 4 runs (100 to 101 atoms): 403 to 624 s each on 16 vCPUs (AMD EPYC, Intel Xeon).", "r²SCAN+rVV10 elastic constants in VASP, 6 runs (100 to 101 atoms): 590 to 914 s each on 16 vCPUs (AMD EPYC, Intel Xeon).", "HSE06 levels in VASP, 4 runs (100 to 101 atoms): 111 to 301 s each on 16 vCPUs (AMD EPYC, Intel Xeon).", "r²SCAN optical spectrum in VASP, 4 runs (100 to 101 atoms): 415 to 600 s each on 16 vCPUs (AMD EPYC, Intel Xeon)."]}